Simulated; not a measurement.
{"formula": "Sc3TiO6", "space_group": "P-1", "property": "infrared spectrum", "method": {"name": "PBEsol+U (U = 4 eV on Ti), from the harmonic vibrations at Γ and the Born charges", "program": "dft", "known_error": "In our tests of r²SCAN on 200 measured infrared and Raman lines of 41 crystals, half of the frequencies were within 1.6% and nine in ten within 7%, soft ones worst, but no intensity was compared with a measurement; none of those tests was in PBEsol+U."}, "notes": ["By symmetry, the optical modes are 27Ag, seen in Raman spectra alone; and 30Au, seen in infrared spectra alone.", "The lines are at their harmonic, transverse frequencies. Stability away from Γ wasn't calculated. Only some are described one by one, mostly the strongest. Intensities are areas, averaged over directions and for a mole of the formula as it's written. A relative one has the largest as 100, and is null where symmetry forbids the line. Only the main shares of the kinetic energy are given. A line with no motion named may still stretch bonds.", "The remaining notes are on the crystal's structure and ground state.", "The crystal's structure is within 0.1 Å of space group R-3.", "r²SCAN+U can choose the wrong magnetic order, or give one to a crystal that really has none.", "A U can give moments to a compound with one d electron that really has none, as it does the metal SrVO₃, and VO₂, whose ions really pair.", "With a U, an order of the d orbitals can distort a crystal far more than it really does."], "caution": "The crystal's structure or ground state is in some doubt; see the notes after the results.", "values": {"infrared_active_lines": 30, "strongest_line_cm-1": 383, "its_intensity_km_per_mol": 1570, "total_intensity_km_per_mol": 10476, "highest_polar_longitudinal_frequency_cm-1": 721, "lines": [{"frequency_cm-1": 140, "symmetry": "Au", "relative_intensity": 0, "raman_active": false, "kinetic_energy": "Sc 50%, O 33%, Ti 17%"}, {"frequency_cm-1": 285, "symmetry": "Au", "relative_intensity": 39, "raman_active": false, "kinetic_energy": "O 65%, Sc 31%", "motion": "stretches Sc–O"}, {"frequency_cm-1": 352, "symmetry": "Au", "relative_intensity": 45, "raman_active": false, "kinetic_energy": "O 62%, Sc 23%"}, {"frequency_cm-1": 380, "symmetry": "Au", "relative_intensity": 40, "raman_active": false, "kinetic_energy": "O 43%, Ti 29%, Sc 28%"}, {"frequency_cm-1": 383, "symmetry": "Au", "relative_intensity": 100, "raman_active": false, "kinetic_energy": "O 68%, Sc 24%", "motion": "stretches Sc–O"}, {"frequency_cm-1": 390, "symmetry": "Au", "relative_intensity": 49, "raman_active": false, "kinetic_energy": "O 55%, Sc 24%, Ti 21%"}, {"frequency_cm-1": 412, "symmetry": "Au", "relative_intensity": 46, "raman_active": false, "kinetic_energy": "O 58%, Ti 24%, Sc 18%"}, {"frequency_cm-1": 417, "symmetry": "Au", "relative_intensity": 61, "raman_active": false, "kinetic_energy": "O 61%, Sc 22%, Ti 17%"}, {"frequency_cm-1": 446, "symmetry": "Au", "relative_intensity": 71, "raman_active": false, "kinetic_energy": "O 71%, Sc 16%", "motion": "stretches Ti–O and Sc–O"}, {"frequency_cm-1": 683, "symmetry": "Ag", "relative_intensity": null, "raman_active": true, "kinetic_energy": "O 98%", "motion": "stretches Ti–O and Sc–O"}], "all_absorbing_lines_cm-1": [140, 144, 162, 206, 209, 230, 261, 285, 295, 308, 320, 331, 341, 344, 352, 380, 383, 390, 397, 412, 417, 433, 445, 446, 512, 515, 521, 593, 618, 622], "their_relative_intensities": [0, 0, 0, 2, 0, 2, 2, 39, 39, 4, 8, 7, 4, 16, 45, 40, 100, 49, 7, 46, 61, 24, 34, 71, 7, 15, 17, 13, 7, 5]}, "structure": {"cell": {"a": 6.137, "b": 6.177, "c": 6.183, "alpha": 92.14, "beta": 92.21, "gamma": 91.6}, "sites": [["Sc", "2i", 0.0604, 0.5714, 0.7547], ["Sc", "2i", 0.2471, 0.9408, 0.4324], ["Sc", "2i", 0.4313, 0.2492, 0.9384], ["Ti", "1a", 0, 0, 0], ["Ti", "1h", 0.5, 0.5, 0.5], ["O", "2i", 0.0347, 0.9005, 0.684], ["O", "2i", 0.0985, 0.3133, 0.9634], ["O", "2i", 0.1914, 0.5869, 0.4256], ["O", "2i", 0.3105, 0.9667, 0.0961], ["O", "2i", 0.4081, 0.5748, 0.8143], ["O", "2i", 0.4253, 0.1859, 0.5923]], "relaxed_in": "r²SCAN+U (U = 1.4 eV on Ti)", "starting_structure": "a calculated one from the Alexandria database"}, "ground_state": {"method": "r²SCAN+U", "program": "dft", "energy_above_hull_meV_per_atom": 4, "magnetic_order": "ferromagnetic", "kind_of_order_is_decided_in_this_method": false}, "notes_on_the_results": {"notes": ["Perturbation theory here doesn't take r²SCAN+U with spin, so the crystal was relaxed again in PBEsol+U, with a U of 4 eV on Ti. These results are for that crystal, and the structure that is given is the one from which it began. The new cell is 0.9% smaller, and its gap on the k-mesh is 2.02 eV.", "The Born charges, as means over directions and each element's atoms, are 3.76 for Sc, 3.49 for Ti and −2.46 for O.", "The remaining notes are on the crystal's structure and ground state.", "The crystal's relaxation began in space group R-3 with 20 atoms in the primitive cell, and didn't keep that symmetry.", "The magnetic order is undecided, since the lowest states are too close to rank with confidence.", "The gap depends on the order: in r²SCAN+U and on the same k-points, another state, with opposed spins and no net moment, has a gap that is 0.16 eV wider."]}, "run_times": {"this_property": ["PBEsol+U single point, 4 runs (20 atoms, spin-polarised): from 7 s (3×3×3 k-mesh, light settings) to 3.5 min (48 k-points) on 4 vCPUs (AMD EPYC), summing to 4.3 min.", "PBEsol+U search for the lowest filling of the orbitals, 2 runs (20 atoms, spin-polarised, light settings): 11 s (16 k-points) and 47 s (12 k-points) on 4 vCPUs (AMD EPYC).", "PBEsol+U relaxation, 2 runs (20 atoms, spin-polarised): 1.8 min (168 k-points, 2 steps) and 2.5 min (48 k-points, 15 steps) on 16 vCPUs.", "PBEsol+U single point with band energies, 3 runs (20 atoms, 168 k-points, spin-polarised): from 23 s (bands at 44 k-points) to 38 s (bands at 174 k-points) on 16 vCPUs (AMD EPYC), summing to 84 s.", "PBEsol+U DFPT Γ-point phonons, permittivity and Born charges with their ground state (20 atoms, 72 k-points, 192-point k-mesh for the field's response in a reduced basis, spin-polarised): 39 min on 16 vCPUs (AMD EPYC).", "Together these used 12 vCPU-hours."]}}